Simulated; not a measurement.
{"formula": "Mg3HgS4", "space_group": "P-43m", "property": "point defect", "of": {"defect": "S on Hg's site"}, "method": {"name": "r²SCAN supercell at one k-point, searched from several starting structures in PBEsol, corrected for its size, and set against HSE06's band edges", "program": "VASP 6.6.1, with our DFT code for the band edges and the permittivity, and pydefect 0.10.1 for the correction"}, "notes": ["The remaining notes are on the crystal's structure and ground state.", "The gap in r²SCAN is typically 20 to 30% too narrow, by our tests."], "caution": "Some of these results are doubtful; see the notes after them.", "structure": {"cell": {"a": 5.724}, "sites": [["Mg", "3c", 0, 0.5, 0.5], ["Hg", "1a", 0, 0, 0], ["S", "4e", 0.2587, 0.2587, 0.2587]], "relaxed_in": "r²SCAN", "starting_structure": "a calculated one, made by putting other elements into a structure from the Materials Project or the Crystallography Open Database and relaxing it with the learned potential PET-OMat"}, "values": {"host_band_gap_eV": 2.98, "stable_charges": [2, 1, 0, -1, -2], "transition_levels": [{"charges": "+2/+1", "above_valence_band_eV": 0.45, "below_conduction_band_eV": 2.53}, {"charges": "+1/0", "above_valence_band_eV": 0.96, "below_conduction_band_eV": 2.02}, {"charges": "0/-1", "above_valence_band_eV": 2.12, "below_conduction_band_eV": 0.86}, {"charges": "-1/-2", "above_valence_band_eV": 2.31, "below_conduction_band_eV": 0.66}], "formation_energy_with_fermi_level_at_valence_band_top_eV": {"+3": 0.91, "+2": 0.83, "+1": 1.27, "0": 2.23, "-1": 4.35, "-2": 6.67}, "formation_energy_with_fermi_level_in_mid_gap_eV": 2.23, "growth_for_these_energies": {"favours_the_defect": "most", "chemical_potentials_from_elements_at_0_K_eV": {"S": 0.0, "Hg": -0.48}, "in_equilibrium_with": ["the phases into which the crystal would decompose, in its place", "elemental S", "solid HgS from the Materials Project"]}, "opposite_growth": {"chemical_potentials_from_elements_at_0_K_eV": {"S": -0.48, "Hg": 0.0}, "in_equilibrium_with": ["the phases into which the crystal would decompose, in its place", "elemental Hg", "solid HgS from the Materials Project"], "adds_to_formation_energy_eV": 0.96}, "unpaired_electrons": {"+2": 0, "+1": 1, "0": 0, "-1": 1, "-2": 0}, "capture_of_a_carrier": {"charge_before": 1, "captures": "electron", "zero_phonon_line_eV": 2.02, "relaxation_energy_eV": 0.77, "mean_phonon_energy_meV": 31, "huang_rhys_factor": 24.6, "classical_barrier_to_nonradiative_capture_eV": 0.5, "emission_peak_if_radiative_eV": 1.25, "emission_width_at_300_K_eV": 0.5}}, "ground_state": {"method": "r²SCAN", "program": "our DFT code", "energy_above_hull_meV_per_atom": 34, "magnetic_order": "none"}, "notes_on_the_results": {"notes": ["Charges from +4 to −2 were calculated, in a supercell of 48 atoms whose images lie 9.9 Å apart. There, at one mean-value k-point, away from Γ, VASP relaxed 28 defect structures with PBEsol, and then, with r²SCAN, the best at each charge that the defect held. A relaxation stops, often at its first step in the second functional, once it is predicted to gain under 4 meV more in the first or 8 meV in the second, and that gain is counted. One that runs out of steps may have up to 50 meV left. The size correction (after Kumagai and Oba) uses a static permittivity of 8.5.", "Aligned by the mean electrostatic potential, HSE06's valence-band top lies 0.41 eV below r²SCAN's, and its conduction-band bottom 0.17 eV above r²SCAN's, whose gap is 2.40 eV with the supercell's settings. These values leave out spin–orbit coupling, which narrows the ground state's gap by 0.02 eV. Unless it is said below, a deep level stays put while those edges move, so its depth changes by that edge's shift.", "At a charge of +2, it has 4 S at 2.22 to 2.71 Å, where Hg had 4 S at 2.57 Å. At a charge of +1, with one unpaired electron and 69% of the atoms' spin on two S, it has 3 S at 2.19 to 2.64 Å, where Hg had 4 S at 2.57 Å (of which 1 S is now 3.01 Å away), and lies 0.5 Å off the site. At a charge of 0, it has 3 S at 2.34 to 2.46 Å, where Hg had 4 S at 2.57 Å (of which 1 S is now 3.39 Å away), and lies 0.9 Å off the site. At a charge of −1, with one unpaired electron and 55% of the atoms' spin on one S, it has 1 S at 2.11 Å, where Hg had 4 S at 2.57 Å (of which 3 S are now 2.84 to 3.55 Å away), and lies 1.2 Å off the site. At a charge of −2, it has 1 S at 2.16 Å and 2 Mg at 2.52 Å, where Hg had 4 S at 2.57 Å (of which 3 S are now 2.98 to 3.73 Å away), and lies 1.7 Å off the site, and one S atom has moved 0.9 Å away from the defect's site.", "These energies put the crystal 34 meV per atom above its competing phases of other formulas, so it is taken as level with them, which narrows the chemical potentials' range or fixes them.", "At a charge of +1 the defect can capture an electron from the conduction-band bottom, which frees 2.02 eV. The atoms then move, by 6.4 amu^½ Å in mass-weighted distance, and give 0.77 eV to phonons, so the emission peaks at 1.25 eV. Of that relaxation, 0.18 eV is the correction for the cell's size, mostly for the ions' polarisation beyond it. The motion and its forces are only those within the cell. By the forces that set off that motion, the phonons' mean energy is 31 meV, and so the Huang–Rhys factor is 25. That makes the band 0.37 eV wide at half its height in the cold, and 0.50 eV at 300 K. The two states' parabolas cross 0.50 eV up, which is the classical barrier to capture without light. Any error in HSE06's gap passes into these energies. Stiff modes rule the phonons' mean energy, so the Huang–Rhys factor is a lower bound. In our tests in GaN, this method's emission peaks were 0.15 to 0.9 eV too low.", "With the Fermi level at the valence-band top, the formation energy is 2.52 eV at a charge of +4. By these runs that charge is never stable, and in a larger cell the defect may not keep it.", "The size correction reaches 1.9 eV, so the energy at a charge of +3 is less sure. The charge −1 is stable by only 0.10 eV, which is within this method's error, so it may not be stable at all. Only the nearest neighbours are listed, so longer bonds may be left out. HSE06 often makes so wide a gap too narrow, by a few tenths of an eV or, in the widest, by over 2 eV, so levels may lie further from one edge or both than is given, and one just inside the true gap may be missed. The edges' error also passes into the formation energies of charged states, and of those with a shallow or localised carrier.", "Another form of this crystal is 4 meV per atom lower, so this one may be unstable to a distortion that this supercell can't hold."], "on_the_method": {"known_error": "This sort of defect wasn't checked systematically, but donors' levels deeper than 0.1 eV were 0.4 eV from measured ones on average, and anion vacancies' 0.6 eV; formation energies were 0.5 eV off for Schottky and Frenkel pairs, nearly all in halides, and a like calculation of neutral oxygen vacancies was 0.8 eV off."}}, "run_times": {"this_property": ["Our DFT code, r²SCAN single point (8 atoms, 54 k-points): 3 s on 4 vCPUs (AMD EPYC 9R45).", "Our DFT code, HSE06 single point with band energies (8 atoms, 54 k-points, bands at 2 k-points): 20 s on 16 vCPUs (AMD EPYC).", "Our DFT code, r²SCAN single point with band energies (8 atoms, 5×5×5 k-mesh, bands at 4 k-points): 5 s on 4 vCPUs (Intel Xeon 6975P-C).", "Our DFT code, r²SCAN DFPT Γ-point phonons, permittivity and Born charges with their ground state (8 atoms, 5×5×5 k-mesh, further k-points of its own for the field's response): 23 s on 16 vCPUs (AMD EPYC).", "pydefect, finite-size charge corrections, 29 runs: 2 to 3 s each on 4 vCPUs, summing to 61 s.", "Its runs, timed or not, include those on the perfect crystal, and any on an element, but not those behind its hull of competing phases."]}}